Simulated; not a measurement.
{"material": "amorphous Si₃N₄", "defect": "interstitial Mg", "method": "These results are calculated by density functional theory, in the hybrid HSE06 unless a key names another functional. The film is modelled by 6 periodic cells, with no surface, which were chosen from 32 for a low energy, a wide gap and few dangling bonds. First learned NEP potentials quenched them from the melt at about 20 K/ps and a chosen density, with springs against gas molecules, and the learned PET-MAD-S 1.6 annealed those. r²SCAN then aged each by keeping whichever of over 100 local disturbances lowered it, and r²SCAN+rVV10 relaxed it to zero stress. Plain r²SCAN then relaxed its atoms once more. Each site is a random hollow of a cell. The film only relaxes about the defect, and isn't melted or annealed with it, so an impurity that was there during growth may be bonded otherwise. The search can move the defect by a bond or more, and to another place at each charge. Our plane-wave PAW DFT code relaxed each charge at fixed volume and spin, first in r²SCAN (500 eV) from distorted starts and from the neighbouring charges' structures, and then in HSE06 (450 eV) from the best of those, at Γ. Spin–orbit coupling and zero-point motion are left out. Charged cells have Kumagai and Oba's correction, and vertical levels that of Gake et al., both in our own code, with the film's dielectric constants from perturbation theory in r²SCAN, at Γ in one to three of its cells.", "known_error": "In our tests, mostly on vacancies, H and main-group guests in oxides and nitrides, a site's thermodynamic level in HSE06 moved by 0.05 eV in VASP at the same structures (root mean square), by 0.2 in a cell four times as large, and by 0.2 with 60% more starts, which moved a mean of six sites by 0.1. Most hardly moved, and a few by 1 eV or more. Those starts moved HSE06's vertical levels by 0.4 eV, and formation energies in both HSE06 and r²SCAN by 0.2, apart from two sites in Si₃N₄. Where we compared them, HSE06's gaps of such cells lay from about 1.5 eV under measured ones (SiO₂ and AlN) to about 1 over (Nb₂O₅), so whether a level near an edge is in a real film's gap isn't settled.", "check_against_measurements": "We found no measured level of an identified defect in an amorphous nitride. In HSE06, eleven vertical levels in amorphous oxides were 0.9 eV from measured absorption, photoemission and detrapping energies (root mean square), which misses our bar of 0.6, though an absorption also has the attraction that these leave out. The error in a change was 1.2 eV, against 2.1 for predicting none. HSE06's thermodynamic levels in two silicate glasses failed against redox potentials in melts: under 80% of pairs were in order, and changes were worse than predicting none. A melt compensates each charge and these cells don't, and the errors follow the defect's charge, by about 1 eV for each unit.", "definitions": "A level is the Fermi level at which two relaxed charges are equal in energy, whatever barrier lies between them. A vertical level keeps the atoms of its first charge, and has no attraction between electron and hole. Each method's edges are its own highest filled and lowest empty levels of the same cell with nothing added. They can be tail states, and they and the film's own traps can lie on the miscoordinated atoms that a fast quench leaves. U is the level at which a charge gains an electron less that at which it loses one. It is given only at sites where every carrier is on or beside the defect, and the spin on the Mg changes in both steps with no bond between anions made or broken, so its mean needn't be the difference of the mean levels. A carrier counts as spread if under about half of it lies in a sphere of 15 atoms' volume. So small a cell can't hold a shallow, hydrogen-like state. A state with no unpaired electron is spin-restricted. Each method has its own state of each charge, which is the lowest that it found, except that one with a spread carrier has to be 0.7 eV lower to count, and one with a carrier trapped elsewhere 0.5 eV. Charges that weren't tried can be lower, as the film itself can trap further carriers. A bond is any contact within 0.45 Å of the covalent radii's sum that no third atom bridges at over 80°. Formation energies have the Fermi level at the method's own valence edge, and exchange atoms with hcp Mg. They leave out what the glass itself gained, where undoing the defect shows a gain. If the Mg held all the change, its formal valence would be the charge.", "charges_tried": ["+2", "+1", "0"], "sites": 6, "levels": [{"charges": "+2/+1", "above_valence_edge_in_hse06_ev": {"mean": 2.35, "standard_deviation": 0.36, "sites": 6}, "below_conduction_edge_in_hse06_ev": {"mean": 1.86, "standard_deviation": 0.31, "sites": 6}, "above_valence_edge_by_site_in_hse06_ev": [2.44, 2.72, 2.66, 1.72, 2.33, 2.22], "above_valence_edge_where_all_carriers_are_on_or_beside_the_defect_in_hse06_ev": {"mean": 2.72, "sites": 1}, "above_valence_edge_in_r2scan_ev": {"mean": 1.56, "standard_deviation": 0.31, "sites": 6}, "notes_on_hse06": ["At 5 of the 6 sites a carrier lies mainly on the film's atoms beyond the defect's first neighbours at charge +1, in a trap that the film has anyway or that the defect made.", "At 1 of the 6 sites the spin changes on the atoms beside the Mg, and hardly on the Mg itself."]}, {"charges": "+1/0", "above_valence_edge_in_hse06_ev": {"mean": 2.35, "standard_deviation": 0.5, "sites": 6}, "below_conduction_edge_in_hse06_ev": {"mean": 1.86, "standard_deviation": 0.65, "sites": 6}, "above_valence_edge_by_site_in_hse06_ev": [2.33, 1.4, 2.57, 2.82, 2.65, 2.33], "above_valence_edge_in_r2scan_ev": {"mean": 1.86, "standard_deviation": 0.34, "sites": 6}, "notes_on_hse06": ["At 4 of the 6 sites a carrier lies mainly on the film's atoms beyond the defect's first neighbours at charge +1 and 0, in a trap that the film has anyway or that the defect made.", "At 1 of the 6 sites a carrier lies mainly on the film's atoms beyond the defect's first neighbours at charge 0, in a trap that the film has anyway or that the defect made.", "At 1 of the 6 sites a carrier lies mainly on the film's atoms beyond the defect's first neighbours at charge +1, in a trap that the film has anyway or that the defect made."]}, {"charges": "+2/0", "above_valence_edge_in_hse06_ev": {"mean": 2.35, "standard_deviation": 0.19, "sites": 6}, "below_conduction_edge_in_hse06_ev": {"mean": 1.86, "standard_deviation": 0.33, "sites": 6}, "above_valence_edge_by_site_in_hse06_ev": [2.39, 2.06, 2.61, 2.27, 2.49, 2.28], "above_valence_edge_where_all_carriers_are_on_or_beside_the_defect_in_hse06_ev": {"mean": 2.49, "sites": 1}, "above_valence_edge_in_r2scan_ev": {"mean": 1.71, "standard_deviation": 0.2, "sites": 6}, "notes_on_hse06": ["At 5 of the 6 sites a carrier lies mainly on the film's atoms beyond the defect's first neighbours at charge 0, in a trap that the film has anyway or that the defect made."]}], "vertical_levels": [{"from_charge": "+1", "to_charge": "+2", "above_valence_edge_in_hse06_ev": {"mean": 0.08, "sites": 1}, "below_conduction_edge_in_hse06_ev": {"mean": 4.4, "sites": 1}, "above_valence_edge_by_site_in_hse06_ev": [null, 0.08, null, null, null, null], "notes_on_hse06": ["At 5 of the 6 sites there is no value, as a carrier lay away from the defect, the orbital nearest the gap wasn't the defect's, the changed state wasn't found on it, or a calculation failed. The mean leaves such sites out."]}, {"from_charge": "+1", "to_charge": "0", "above_valence_edge_in_hse06_ev": {"mean": 3.41, "sites": 1}, "below_conduction_edge_in_hse06_ev": {"mean": 1.07, "sites": 1}, "above_valence_edge_by_site_in_hse06_ev": [null, 3.41, null, null, null, null], "notes_on_hse06": ["At 5 of the 6 sites there is no value, as a carrier lay away from the defect, the orbital nearest the gap wasn't the defect's, the changed state wasn't found on it, or a calculation failed. The mean leaves such sites out."]}, {"from_charge": "0", "to_charge": "+1", "above_valence_edge_in_hse06_ev": {"mean": 0.87, "sites": 1}, "below_conduction_edge_in_hse06_ev": {"mean": 3.23, "sites": 1}, "above_valence_edge_by_site_in_hse06_ev": [null, null, null, null, 0.87, null], "notes_on_hse06": ["At 5 of the 6 sites there is no value, as a carrier lay away from the defect, the orbital nearest the gap wasn't the defect's, the changed state wasn't found on it, or a calculation failed. The mean leaves such sites out."]}], "states_in_hse06": [{"charge": "+2", "sites_where_it_is_the_lowest_of_the_charges_tried_somewhere_in_the_gap": 6, "sites_by_unpaired_electrons": {"0": 6}, "bonds_of_the_added_Mg": {"N": {"mean_number": 4.8, "mean_length_angstrom": 2.21}}, "formation_energy_in_r2scan_ev": {"mean": -2.18, "standard_deviation": 0.9, "sites": 6}}, {"charge": "+1", "sites_by_where_its_carriers_lie": {"some trapped elsewhere in the film": 5, "on or beside the defect": 1}, "sites_where_it_is_the_lowest_of_the_charges_tried_somewhere_in_the_gap": 3, "sites_by_unpaired_electrons": {"1": 6}, "sites_by_element_with_most_spin": {"Si": 6}, "the_guests_spin_and_bonds_are_of": "the 1 of these sites with no carrier elsewhere", "spin_on_the_added_Mg_where_the_state_has_unpaired_electrons": {"mean": 0.12, "sites": 1}, "bonds_of_the_added_Mg": {"N": {"mean_number": 5.0, "mean_length_angstrom": 2.18}}, "formation_energy_in_r2scan_ev": {"mean": -0.62, "standard_deviation": 0.9, "sites": 6}}, {"charge": "0", "sites_by_where_its_carriers_lie": {"some trapped elsewhere in the film": 5, "on or beside the defect": 1}, "sites_where_it_is_the_lowest_of_the_charges_tried_somewhere_in_the_gap": 6, "sites_by_unpaired_electrons": {"0": 6}, "the_guests_spin_and_bonds_are_of": "the 1 of these sites with no carrier elsewhere", "bonds_of_the_added_Mg": {"N": {"mean_number": 3.0, "mean_length_angstrom": 2.1}, "Si": {"mean_number": 1.0, "mean_length_angstrom": 2.36}}, "formation_energy_in_r2scan_ev": {"mean": 1.24, "standard_deviation": 1.08, "sites": 6}}], "film": {"cells": 6, "atoms_in_a_cell": {"N": 64, "Si": 48}, "atoms_of_all_its_cells_by_number_of_bonds_in_r2scan": {"N": {"2": 9, "3": 355, "4": 20}, "Si": {"4": 277, "5": 11}}, "density_in_r2scan_rvv10_g_per_cm3": 3.07, "static_dielectric_constant_in_r2scan": 8.51, "electronic_dielectric_constant_in_r2scan": 4.21, "gap_in_hse06_ev": 4.21, "gap_in_r2scan_ev": 3.29, "cells_found_to_trap_one_hole_stably_with_nothing_added_in_hse06": "6 of 6", "level_of_that_hole_above_valence_edge_in_hse06_ev": {"mean": 0.37, "standard_deviation": 0.08, "sites": 6}, "cells_found_to_trap_one_electron_stably_with_nothing_added_in_hse06": "6 of 6", "level_of_that_electron_above_valence_edge_in_hse06_ev": {"mean": 3.05, "standard_deviation": 0.23, "sites": 6}}, "run_times": ["a batch of r²SCAN relaxations in our DFT code, 81 runs (112 to 113 atoms): 10 to 522 s each on 16 vCPUs (AMD EPYC, Intel Xeon).", "a batch of HSE06 relaxations in our DFT code, 32 runs (112 to 113 atoms): 22 to 290 s each on 16 vCPUs (AMD EPYC).", "a batch of HSE06 single points in our DFT code, 2 runs (113 atoms): 43 to 44 s each on 16 vCPUs (AMD EPYC)."]}